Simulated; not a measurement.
{"formula": "MnIBr2", "space_group": "Cm", "property": "band gap", "method": {"name": "HSE06, without phonons or spin–orbit coupling", "program": "dft", "known_error": "In our tests HSE06 and r²SCAN disagreed on which magnets are half-metals, as on Co₂MnSi and Co₂FeSi, and we have no test of one spin's gap against measurement."}, "notes": ["HSE06 exaggerates a metal's splitting of the spins, and can make a half-metal of one that really has no such gap, or no moments.", "The calculation keeps the crystal's symmetry, so it could miss a gap that needs orbitals or charges to order, or atoms to pair.", "The remaining notes are on the crystal's structure and ground state.", "r²SCAN+U+rVV10 can choose the wrong magnetic order, or give one to a crystal that really has none."], "caution": "The crystal's structure or ground state is in some doubt; see the notes after the results.", "values": {"band_gap_eV": 0.0, "gap_of_one_spin_eV": 3.87, "sizes_of_the_largest_moments_within_atomic_spheres_μB": {"Mn": 4.18, "I": 0.27}}, "structure": {"cell": {"a": 6.594, "b": 11.429, "c": 6.408, "beta": 94.43}, "sites": [["Mn", "4b", 0, 0.1613, 0], ["I", "4b", 0.149, 0.3314, 0.7284], ["Br", "2a", 0.1368, 0, 0.7589], ["Br", "2a", 0.8551, 0, 0.2251], ["Br", "4b", 0.3332, 0.1749, 0.2213]], "relaxed_in": "r²SCAN+U+rVV10 (U = 1.7 eV on Mn)", "starting_structure": "a calculated one from the Alexandria database"}, "ground_state": {"method": "r²SCAN+U+rVV10", "program": "dft", "energy_above_hull_meV_per_atom": 184, "band_gap_eV": 0.0, "band_gap_with_spin_orbit_eV": 0.0, "magnetic_order": "ferromagnetic"}, "notes_on_the_results": {"notes": ["It is a half-metal in HSE06: the minority spin has a gap of 3.87 eV, with the Fermi level about 0.5 eV above the gap's lower edge.", "In r²SCAN+U+rVV10 it is a half-metal too.", "The remaining notes are on the crystal's structure and ground state.", "The crystal comes out as a metal with its U, which suits insulators: a U favours moments, and an order of charges or orbitals that would open a gap can be missed."]}, "run_times": {"this_property": ["HSE06 single point with band energies, 2 runs (8 atoms, 64 k-points, bands at 8 k-points, spin-polarised): 1.8 min each on 16 vCPUs (Intel Xeon).", "PBEsol+U single point, 2 runs (8 atoms, 12 k-points, spin-polarised): 9 to 12 s each on 4 vCPUs (Intel Xeon).", "PBEsol+U search for the lowest filling of the orbitals (8 atoms, 12 k-points, spin-polarised, light settings): 11 s on 4 vCPUs (Intel Xeon).", "Together these used 60 vCPU-minutes."]}}